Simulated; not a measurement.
{"defect": "interstitial O", "place": "0.1 Å into the monolayer MoS₂ from interface 1, monolayer MoS₂ under amorphous HfO₂", "stack": "amorphous HfO₂ on monolayer MoS₂", "series": ["interstitial O in a stack of amorphous HfO₂ on monolayer MoS₂, by its depth at interface 1, monolayer MoS₂ under amorphous HfO₂"], "model": "The clean cell has 198 atoms and is 12.7 × 11.0 Å in the plane. It repeats 6 Å of monolayer MoS₂ and 13 Å of amorphous HfO₂, with no vacuum. The periodic stack alternates unstrained monolayer MoS₂ with amorphous HfO₂, whose outermost O atoms are 11 Å apart, across van der Waals gaps. One S atom has a weak bond of 2.9 Å to an exposed Hf. The oxide's faces have 2.9 hydroxyl groups per nm². The oxide was melted and quenched alone, between flat walls, on the learned potential NEP89, and then annealed on the learned potential PET-MAD, while a restraint kept the film from polarising along the normal. This one was chosen from 8 that r²SCAN+rVV10 relaxed, by their energies, gaps, built-in fields and odd coordinations. r²SCAN+rVV10 aged it by keeping whichever of 252 local disturbances lowered it without ordering the glass further, and relaxed its atoms and its period. It is one model of many possible local structures.", "method": "Plane-wave PAW DFT in our DFT code, with waves that fade out about a cutoff of 510 eV and end at 561, the one k-point (¼, ¼, ¼) and 0.01 eV of Gaussian smearing. The meta-GGA r²SCAN and the screened hybrid HSE06 each relaxed all the atoms, at a fixed lattice. In this stack r²SCAN has rVV10 and HSE06 has D3(BJ), and the others have no dispersion. In the model that corrects for periodic images, the sheet has its bulk crystal's permittivities over one layer's spacing, and a further 0.6 Å of vacuum, with smoothed edges, parts it from the insulator on each side. That width was fitted to the far atoms' potentials in 58 charged states of such stacks with glasses, and in five with h-BN. The learned potential PET-MAD, which knows no charge, relaxed 76 starts near this site and proposed 27 forms. Rough neutral single points, and then the relaxed states' orbitals, suggested which charges could be stable with the Fermi level between about -0.2 and 2.4 eV on HSE06's scale below. No charge past ±4 was tried, nor past ±2 in a cell that differs from the clean one only by an O atom or an added H. r²SCAN relaxed the likeliest forms, and some that were built by rule, with the charge +1, 0, −1 or −2. In each charge that it held, it also relaxed any new form among the lowest two that another learned potential found from those forms and 32 or more distortions. That search had two rounds, whose starts and forms are counted together, repeats included. The second had more and other distortions, and handed up to twice as many forms to r²SCAN. HSE06 relaxed the lowest of them and further starts, with the charge +1, 0, −1 or −2. Each charge's lowest state was then solved again, in every functional, with a free spin and a search for lower electronic states. A charge counts only if it stays at the defect. Its periodic images are removed by this study's own solution of Komsa and Pasquarello's model, with a Gaussian charge and a fitted dipole between layers of calculated permittivity, lined up at the far atoms. As a check, HSE06 relaxed each state again in a cell of twice the area, without that search. A layer's band edges are calculated apart, in the same functional on a k-mesh, and lined up by the potential at its inner atoms. They are the bulk material's, and lack a thin layer's confinement, though a monolayer's are those of the lone sheet. A crystal's have r²SCAN's shift from spin–orbit coupling, which nothing else has, and a glass's lie in the tails of its bands. No energy has vibrations or temperature.", "known_errors": "Against 10 measured levels of dangling bonds at Si and SiC under SiO₂, HSE06 was 0.58 eV off on average (28% of the gap). That failed our check, as it did no better between like cases than predicting no change. On Si its +1/0 levels were on average 0.31 eV too low (28%), and its 0/−1 levels 0.13 eV too high (12%). On SiC those of a C adatom over a second-layer C, which may not be the measured centre, were 2.01 eV too high (62%). Against 46 measured levels of main-group defects in bulk crystals, placed in the middle of such stacks' channels, HSE06 gave a value for 43, and was 0.13 eV off on average (7% of the gap). That missed our marks, but beat predicting no change between like cases. Against 24 measured levels of transition metals placed likewise, HSE06 was 0.18 eV off on average (13% of the gap). That passed our check. Against 9 measured levels in insulators, which are less surely assigned, HSE06 gave a value for 7, and was 0.54 eV off on average (8% of the insulator's calculated gap), mostly too low. That missed our marks, but beat predicting no change between like cases. Against 36 measured valence offsets at insulators, HSE06 was 0.73 eV off on average (36% of their size), mostly too low. That missed our marks, but beat predicting no change between like cases. HSE06's isotropic hyperfine couplings were a median of 22% from 9 measured ones. That missed our marks, but beat predicting no change between like cases. A 4×4 k-mesh moved r²SCAN's formation energies of seven defects by up to 0.03 eV (about 1%) in a stack on Si that is 12 Å wide, and a Si vacancy's by 0.18 eV (about 5%) in one of 11 Å. The search for forms had one round unless the method says two, and it can miss a lower one, above all in a glass. After one round, a harder search put some charge over 0.1 eV lower in r²SCAN in 18 of 70 random defects, by 0.55 eV on average (19% of those formation energies) and up to 1.3. After two, a third round did so in 8 of 50 others, by 0.47 eV on average (23% of those formation energies) and up to 1.0. A state with fewer than two unpaired electrons had our DFT code's light search for lower electronic states, and its standard one lowered none of 180 such states. In 139 defects, VASP's r²SCAN levels on the same structures differed by 0.02 eV on average (0.8% of the first layer's HSE06 gap).", "notes": ["In HSE06's charge −2 one of the stack's own H atoms has left its bond (O155–H191), which makes another defect. Its energy and levels include that reaction."], "conventions": "Edges, levels and orbitals count from each functional's own valence edge of monolayer MoS₂, where that layer comes nearest to the defect. A formation energy has the Fermi level there, and exchanges atoms with O₂ molecules. Atoms keep their numbers in the clean stack. The near atoms' places count from the defect's centre, with z across the layers. Each is at its periodic image nearest that, so a bond may cross the cell's edge. An IAO charge is an atom's charge in our DFT code's intrinsic atomic orbitals. A distortion leaves out any shift of the whole sheet against the film.", "band_edges_eV": {"HSE06": {"monolayer MoS₂": {"valence": 0.0, "conduction": 2.12}, "amorphous HfO₂": {"valence": -0.82, "conduction": 4.74}}, "HISS": {"monolayer MoS₂": {"valence": 0.0, "conduction": 2.14}, "amorphous HfO₂": {"valence": -1.25, "conduction": 5.1}}, "TASK": {"monolayer MoS₂": {"valence": 0.0, "conduction": 1.76}, "amorphous HfO₂": {"valence": -0.36, "conduction": 4.96}}, "r²SCAN": {"monolayer MoS₂": {"valence": 0.0, "conduction": 1.73}, "amorphous HfO₂": {"valence": -0.41, "conduction": 4.0}}}, "lowest held charges as the Fermi level rises through the gap of monolayer MoS₂": {"HSE06": ["0", "−2"], "HISS": ["0", "−2"], "TASK": ["0", "−2"], "r²SCAN": ["0", "−2"]}, "charge_transition_levels": [{"charges": "0/−1", "eV": {"HSE06": 2.02, "TASK": 1.96, "r²SCAN": 1.71}, "against monolayer MoS₂": {"in the gap": ["HSE06", "r²SCAN"], "over the conduction edge": ["TASK"]}, "in_HSE06": {"both_charges_can_be_the_lowest": false, "mass_weighted_distortion_angstrom_root_u": 3.6, "note": "The two charges differ in their bonds, so the distortion and any relaxation energy include that rebonding, which may have a barrier.", "from the edges of monolayer MoS₂, eV": {"over_valence": 2.02, "under_conduction": 0.1}, "from the edges of amorphous HfO₂, eV": {"over_valence": 2.84, "under_conduction": 2.71}, "at the fixed atoms of charge −1": {"vertical_level_eV": 1.6, "relaxation_energy_eV": 0.43}, "eV in a cell of twice the area": 2.07}}, {"charges": "0/−2", "eV": {"HSE06": 1.56, "HISS": 1.66, "TASK": 1.46, "r²SCAN": 1.15}, "against monolayer MoS₂": {"in the gap": ["HSE06", "HISS", "TASK", "r²SCAN"]}, "in_HSE06": {"both_charges_can_be_the_lowest": true, "note": "The two charges differ in their bonds, so the distortion and any relaxation energy include that rebonding, which may have a barrier.", "from the edges of monolayer MoS₂, eV": {"over_valence": 1.56, "under_conduction": 0.56}, "from the edges of amorphous HfO₂, eV": {"over_valence": 2.38, "under_conduction": 3.18}, "eV in a cell of twice the area": 1.56}}, {"charges": "−1/−2", "eV": {"HSE06": 1.09, "TASK": 0.96, "r²SCAN": 0.58}, "against monolayer MoS₂": {"in the gap": ["HSE06", "TASK", "r²SCAN"]}, "in_HSE06": {"both_charges_can_be_the_lowest": false, "note": "The two charges differ in their bonds, so the distortion and any relaxation energy include that rebonding, which may have a barrier.", "from the edges of monolayer MoS₂, eV": {"over_valence": 1.09, "under_conduction": 1.03}, "from the edges of amorphous HfO₂, eV": {"over_valence": 1.91, "under_conduction": 3.64}, "eV in a cell of twice the area": 1.04}}], "U = E(q+1) + E(q−1) − 2E(q), in eV, by q": {"−1": {"HSE06": -0.93, "TASK": -0.99, "r²SCAN": -1.13}}, "charge_states": [{"charge": "0", "formation_energy_eV": {"HSE06": -0.83, "HISS": -0.65, "r²SCAN": -0.93}, "in_HSE06": {"net_spin_moment_mu_B": 0, "atoms": [{"atom": "O199", "bonds_angstrom": {"S18": 1.495}, "iao_charge": -0.87}], "new_bonds_angstrom": {"S18–O199": 1.5}, "largest_move_of_a_host_atom_angstrom": {"within 5 Å": 1.22, "beyond": 0.26}, "included_correction_for_periodic_images_eV": 0.0, "near_atoms_angstrom": {"O199": [0.0, 0.0, 0.0], "S18": [0.04, -0.02, -1.49], "H192": [1.06, -1.4, 0.91], "H191": [1.82, 1.85, 1.11], "Hf53": [-0.78, 1.04, 2.53], "O137": [1.9, -1.71, 1.26], "O155": [1.77, 1.29, 1.9], "O124": [-2.22, -0.44, 2.22], "O157": [0.15, -0.86, 3.13], "S7": [-3.1, -0.04, -1.41], "S21": [-1.51, 2.73, -1.43], "Mo17": [-1.54, -0.96, -2.96], "S39": [-1.5, -2.79, -1.42], "Mo32": [0.09, 1.83, -2.96], "S33": [1.67, 2.74, -1.4], "Mo29": [1.69, -0.96, -2.93], "S30": [3.27, -0.04, -1.39]}}, "change of HSE06's formation energy in a cell of twice the area, eV": 0.01, "higher_forms_without_the_electronic_search": {"r²SCAN": [{"eV_higher": 0.27, "net_spin_moment_mu_B": 0, "new_bonds_angstrom": {"S18–O199": 1.51, "Hf53–O199": 2.78, "Hf58–O159": 2.51}, "broken_bonds_angstrom": {"Hf53–O155": 3.01}}, {"eV_higher": 0.54, "net_spin_moment_mu_B": 0, "new_bonds_angstrom": {"S7–O199": 1.48}}, {"eV_higher": 1.0, "net_spin_moment_mu_B": 0, "new_bonds_angstrom": {"Hf53–O199": 2.18, "Hf69–O199": 2.27, "Hf73–O199": 2.22, "O124–O199": 1.49}, "broken_bonds_angstrom": {"Hf69–O124": 3.27}}, {"eV_higher": 1.73, "net_spin_moment_mu_B": 0, "new_bonds_angstrom": {"Hf77–O199": 2.02, "O183–O199": 1.48}}]}}, {"charge": "−1", "formation_energy_eV": {"HSE06": 1.2, "r²SCAN": 0.78}, "in_HSE06": {"net_spin_moment_mu_B": 1, "atoms": [{"atom": "O199", "bonds_angstrom": {"S18": 1.507, "Hf53": 2.485}, "bond_angles_degrees": [167.1], "iao_charge": -0.86}, {"atom": "Mo29", "bonds_angstrom": {"S18": 2.355, "S19": 2.377, "S46": 2.402, "S31": 2.412, "S30": 2.417, "S47": 2.425}, "iao_charge": 0.33, "iao_charge_in_the_clean_stack": 0.4}], "new_bonds_angstrom": {"S18–O199": 1.51, "Hf53–O199": 2.48}, "largest_move_of_a_host_atom_angstrom": {"within 5 Å": 0.49, "beyond": 0.38}, "hirshfeld_spins": {"Mo29": 0.45, "Mo48": 0.18, "Mo1": 0.09}, "hyperfine_couplings_MHz": [{"atom": "S18", "isotope": "S-33", "isotropic": 95.3, "principal_values": [92.4, 96.3, 97.1]}, {"atom": "Mo29", "isotope": "Mo-95", "isotropic": 18.7, "principal_values": [-11.2, 32.1, 35.1]}, {"atom": "O199", "isotope": "O-17", "isotropic": -18.5, "principal_values": [-29.0, -14.0, -12.5]}, {"atom": "Mo48", "isotope": "Mo-95", "isotropic": 7.1, "principal_values": [-3.9, 6.9, 18.4]}], "localised_orbitals": [{"eV": 1.59, "spin": "up", "filling": 1.0, "share_on_the_near_atoms": 0.36, "largest_shares": {"Mo29": 0.25, "Mo48": 0.14, "Mo1": 0.11, "S18": 0.04}}], "included_correction_for_periodic_images_eV": 0.02, "near_atoms_angstrom": {"O199": [-0.2, 0.28, 0.12], "S18": [-0.05, 0.13, -1.37], "Hf53": [-0.75, 0.98, 2.44], "H191": [1.81, 1.81, 1.1], "O155": [1.79, 1.27, 1.9], "O137": [1.91, -1.81, 1.32], "H192": [1.65, -2.39, 0.6], "O124": [-2.2, -0.49, 2.21], "O157": [0.17, -0.92, 3.15], "Mo29": [1.51, -0.8, -2.87], "S39": [-1.54, -2.71, -1.42], "Mo17": [-1.57, -0.84, -2.94], "S7": [-3.15, 0.06, -1.41], "Mo32": [0.02, 1.9, -2.94], "S30": [3.23, 0.0, -1.37], "S46": [1.66, -2.75, -1.48], "S33": [1.62, 2.82, -1.39], "S21": [-1.57, 2.84, -1.43], "S19": [0.0, 0.08, -4.49], "S47": [1.65, -2.63, -4.45], "S31": [3.19, 0.03, -4.39]}}, "change of HSE06's formation energy in a cell of twice the area, eV": 0.06}, {"charge": "−2", "formation_energy_eV": {"HSE06": 2.29, "HISS": 2.66, "r²SCAN": 1.36}, "in_HSE06": {"net_spin_moment_mu_B": 0, "atoms": [{"atom": "O199", "bonds_angstrom": {"H191": 0.993, "Hf53": 1.961}, "bond_angles_degrees": [106.1], "iao_charge": -0.83}, {"atom": "Hf53", "bonds_angstrom": {"O199": 1.961, "O183": 1.969, "O124": 2.038, "O110": 2.092, "O120": 2.211, "O157": 2.504}, "iao_charge": 1.56, "iao_charge_in_the_clean_stack": 1.6}, {"atom": "O155", "bonds_angstrom": {"Hf59": 1.986, "Hf70": 2.006}, "bond_angles_degrees": [135.7], "iao_charge": -0.8, "iao_charge_in_the_clean_stack": -0.85}, {"atom": "H191", "bonds_angstrom": {"O199": 0.993}, "iao_charge": 0.36, "iao_charge_in_the_clean_stack": 0.37}], "new_bonds_angstrom": {"Hf53–O199": 1.96, "H191–O199": 0.99}, "broken_bonds_angstrom": {"Hf53–O155": 3.36, "O155–H191": 1.56}, "largest_move_of_a_host_atom_angstrom": {"within 5 Å": 1.7, "beyond": 0.3}, "included_correction_for_periodic_images_eV": 0.25, "near_atoms_angstrom": {"O199": [-0.01, 0.83, 0.92], "S18": [0.49, -0.17, -1.53], "H192": [0.92, -0.94, 1.19], "H191": [0.9, 1.1, 1.21], "O137": [1.73, -1.48, 1.29], "Hf53": [-1.18, 1.15, 2.47], "S7": [-2.69, -0.16, -1.44], "S21": [-1.09, 2.58, -1.46], "O155": [2.16, 1.3, 2.1], "O124": [-2.41, -0.46, 2.27], "O157": [0.01, -0.92, 3.24], "Mo17": [-1.12, -1.07, -3.01], "S39": [-1.09, -2.9, -1.44], "Mo32": [0.47, 1.67, -3.04], "S33": [2.05, 2.59, -1.49], "Hf70": [3.39, -0.21, 1.62], "O183": [-2.31, 2.53, 1.63], "Mo29": [2.06, -1.08, -3.06], "S30": [3.62, -0.16, -1.5], "O120": [0.03, 2.73, 3.42], "O110": [-1.53, 1.0, 4.52], "Hf59": [2.18, 2.79, 3.42]}}, "change of HSE06's formation energy in a cell of twice the area, eV": 0.01, "higher_forms_without_the_electronic_search": {"HSE06": [{"eV_higher": 0.13, "net_spin_moment_mu_B": 0, "new_bonds_angstrom": {"Hf52–O143": 2.49, "Hf53–O199": 2.21, "Hf58–O159": 2.43, "Hf73–O199": 2.18, "H192–O199": 0.99}, "broken_bonds_angstrom": {"Hf53–O155": 3.04, "Hf73–O141": 3.14, "Hf79–O120": 3.03, "O137–H192": 1.72}}], "r²SCAN": [{"eV_higher": 0.13, "net_spin_moment_mu_B": 0, "new_bonds_angstrom": {"Hf53–O199": 2.22, "Hf58–O159": 2.42, "Hf73–O199": 2.17, "H192–O199": 0.99}, "broken_bonds_angstrom": {"Hf53–O155": 2.87, "Hf73–O141": 3.12, "Hf79–O120": 2.97, "O137–H192": 1.71}}, {"eV_higher": 1.0, "net_spin_moment_mu_B": 0, "new_bonds_angstrom": {"S18–O199": 1.64, "Hf53–O199": 2.08}}]}}], "to_add_to_HSE06's_formation_energies_eV": {"with O from amorphous HfO₂ that is in equilibrium with the element Hf": 5.25}, "charges_tried_and_not_held": {"HSE06": {"+1": "a hole lay in the stack's own filled states, wholly or in part"}, "HISS": {"−1": "the charge or a change of bonds went elsewhere in the stack"}, "r²SCAN": {"+1": "a hole lay in the stack's own filled states, wholly or in part"}}, "agreement_of_the_functionals": {"values_of_U_of_one_sign": "1 of 1", "formation_energies_of_one_sign": "3 of 3"}, "run_times": ["r²SCAN relaxation in our DFT code (198 atoms): 98 s on 16 vCPUs (AMD EPYC).", "search of the defect's forms with the learned potential PET-MAD, 2 runs (199 atoms): 263 to 428 s each on 16 vCPUs (AMD EPYC).", "r²SCAN single point with a search for lower states in our DFT code (198 atoms): 454 s on 16 vCPUs (AMD EPYC).", "r²SCAN rough single points on the proposed forms in our DFT code, 8 runs (199 atoms): 57 to 353 s each on 16 vCPUs (AMD EPYC 9755, Intel Xeon 6975P-C, Intel Xeon Platinum 8259CL).", "r²SCAN relaxation in our DFT code, 21 runs (198 to 199 atoms): 14 to 32 s each on one H100.", "relaxations with a learned potential, and not DFT, 6 runs (199 atoms): 4 to 10 s each on one shared H100.", "r²SCAN single point with a search for lower states in our DFT code, 4 runs (199 atoms): 22 to 29 s each on one H100.", "HSE06 relaxation in our DFT code (198 atoms): 648 s on 16 vCPUs (AMD EPYC).", "HSE06 single point with a search for lower states in our DFT code (198 atoms): 58 s on one H200.", "HSE06 relaxation in our DFT code, 9 runs (199 to 397 atoms): 22 to 147 s each on one H100.", "HSE06 single point with a search for lower states in our DFT code, 4 runs (199 atoms): 58 to 74 s each on one H100.", "HISS single point with a search for lower states in our DFT code, 4 runs (198 to 199 atoms): 85 to 117 s each on one H100.", "TASK single point with a search for lower states in our DFT code, 3 runs (199 atoms): 20 to 26 s each on one H100.", "TASK single point with a search for lower states in our DFT code (198 atoms): 451 s on 16 vCPUs (AMD EPYC).", "HSE06 relaxation in our DFT code (396 atoms): 50 s on one H200."]}